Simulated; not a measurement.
{"formula": "Li2MnCr2Ti2(PO4)6", "space_group": "P-1", "property": "relaxed structure and formation energy", "method": {"name": "r²SCAN+U (U = 1.7 eV on Mn, 1 eV on Cr and 1.4 eV on Ti)", "program": "dft", "known_error": "On oxides and halides with a U in our tests, it missed measured formation enthalpies by 0.03 eV per atom and volumes by 1% on average. Its competing phases and elements may have used any of our builds. Put on one zero, their energies agreed within 0.13 meV per atom in nine of ten, but about one magnetic run in fifty ended in another state."}, "notes": ["The hull is built from a list of measured and predicted phases of these elements, in the same method. Most of those were relaxed by a learned potential and then loosely by DFT, which in a few left the potential's cell as it was.", "The energies of the metals with a U, and of O₂, F₂ and Cl₂, each have a shift that is fitted to measured formation enthalpies.", "A label such as P1 counts that element's sites, in the structure's order.", "In our tests on oxides, the gap in r²SCAN with a U missed measured ones by 0.5 eV on average, and was about as often too wide as too narrow.", "r²SCAN+U can choose the wrong magnetic order, or give one to a crystal that really has none."], "caution": "Some of these results are doubtful; see the notes after them.", "structure": {"cell": {"a": 8.517, "b": 8.518, "c": 8.544, "alpha": 90.51, "beta": 119.81, "gamma": 119.48}, "sites": [["Li", "2i", 0.1477, 0.6725, 0.4395], ["Mn", "1a", 0, 0, 0], ["Cr", "2i", 0.2858, 0.1391, 0.4258], ["Ti", "2i", 0.2873, 0.6384, 0.9221], ["P", "2i", 0.2095, 0.2436, 0.7539], ["P", "2i", 0.2142, 0.4629, 0.2515], ["P", "2i", 0.4994, 0.0395, 0.2502], ["O", "2i", 0.0146, 0.4289, 0.244], ["O", "2i", 0.0345, 0.0706, 0.7655], ["O", "2i", 0.1573, 0.3953, 0.7405], ["O", "2i", 0.2041, 0.2776, 0.2464], ["O", "2i", 0.2037, 0.5044, 0.0739], ["O", "2i", 0.209, 0.1997, 0.583], ["O", "2i", 0.3048, 0.0339, 0.2274], ["O", "2i", 0.3401, 0.7624, 0.7438], ["O", "2i", 0.3556, 0.9686, 0.5551], ["O", "2i", 0.4007, 0.8775, 0.0815], ["O", "2i", 0.4099, 0.6364, 0.432], ["O", "2i", 0.4309, 0.3172, 0.9433]], "relaxed_in": "r²SCAN+U (U = 1.7 eV on Mn, 1 eV on Cr and 1.4 eV on Ti)", "before_relaxation": {"source": "a calculated one from the Materials Project", "space_group": "P1", "cell": {"a": 8.601, "b": 8.636, "c": 8.639, "alpha": 60.08, "beta": 60.19, "gamma": 60.24}, "sites": [["Li", "1a", 0, 0, 0], ["Li", "1a", 0.2422, 0.6364, 0.8616], ["Mn", "1a", 0.7339, 0.1501, 0.3729], ["Cr", "1a", 0.1676, 0.0045, 0.2221], ["Cr", "1a", 0.3105, 0.2929, 0.5032], ["Ti", "1a", 0.6616, 0.5059, 0.7214], ["Ti", "1a", 0.8054, 0.7865, 0.0082], ["P", "1a", 0.4805, 0.8996, 0.822], ["P", "1a", 0.484, 0.6074, 0.4066], ["P", "1a", 0.4903, 0.1884, 0.1145], ["P", "1a", 0.9882, 0.6875, 0.3232], ["P", "1a", 0.9886, 0.1084, 0.6121], ["P", "1a", 0.9894, 0.3991, 0.901], ["O", "1a", 0.1693, 0.1408, 0.559], ["O", "1a", 0.1697, 0.345, 0.7431], ["O", "1a", 0.1699, 0.5312, 0.3524], ["O", "1a", 0.2933, 0.9536, 0.9782], ["O", "1a", 0.3046, 0.7649, 0.3721], ["O", "1a", 0.3126, 0.1514, 0.1665], ["O", "1a", 0.482, 0.5853, 0.5964], ["O", "1a", 0.4821, 0.7328, 0.7995], ["O", "1a", 0.4852, 0.3793, 0.9481], ["O", "1a", 0.5019, 0.0632, 0.6295], ["O", "1a", 0.5043, 0.4134, 0.418], ["O", "1a", 0.5047, 0.2043, 0.2782], ["O", "1a", 0.6553, 0.8449, 0.873], ["O", "1a", 0.6641, 0.652, 0.2415], ["O", "1a", 0.6757, 0.0272, 0.0573], ["O", "1a", 0.8093, 0.2732, 0.6668], ["O", "1a", 0.8091, 0.6479, 0.4854], ["O", "1a", 0.8097, 0.4565, 0.8589], ["O", "1a", 0.9724, 0.2266, 0.0909], ["O", "1a", 0.9717, 0.888, 0.2982], ["O", "1a", 0.9727, 0.0881, 0.4518], ["O", "1a", 0.9909, 0.5613, 0.9303], ["O", "1a", 0.9909, 0.9228, 0.7868], ["O", "1a", 0.9923, 0.7199, 0.1265]]}}, "values": {"formation_energy_eV_per_atom": -2.658, "energy_above_hull_meV_per_atom": 5, "band_gap_eV": 2.82, "gap_is_direct": false, "least_direct_gap_eV": 2.84, "density_g_per_cm3": 3.16, "volume_Å3_per_atom": 11.92, "magnetic_order": "ferrimagnetic", "kind_of_order_is_decided_in_this_method": false, "net_moment_μB_per_formula_unit": 1.0, "dimensions_of_bonding": 3, "is_polar": false, "nearest_neighbours_Å": {"P–O": 1.5, "Ti–O": 1.89, "Cr–O": 1.92, "Li–O": 2.0, "Mn–O": 2.2}, "neighbours": {"Li": "5 O (4 at 2.00 to 2.13 and 1 at 2.43 Å)", "Mn": "6 O (2 at 2.20, 2 at 2.21 and 2 at 2.30 Å)", "Cr": "6 O at 1.92 to 2.02 Å [CrO₆ octahedron, angles 81 to 97°]", "Ti": "6 O at 1.89 to 1.97 Å [TiO₆ octahedron, angles 83 to 95°]", "P1, P2 and P3": "4 O at 1.50 to 1.55 Å", "O1, O3 and O8": "1 P at 1.54 to 1.55 Å, 1 Ti at 1.96 to 1.97 Å and 1 Li at 2.00 to 2.13 Å", "O2, O4 and O7": "1 P at 1.54 to 1.55 Å, 1 Cr at 2.00 to 2.02 Å and 1 Mn at 2.20 to 2.30 Å", "O5, O10 and O12": "1 P at 1.52 to 1.53 Å and 1 Ti at 1.89 to 1.91 Å (P–O–Ti 150 to 164°)", "O6": "1 P at 1.50 Å and 1 Cr at 1.92 Å (P–O–Cr 161°)", "O9": "1 P at 1.53 Å, 1 Cr at 1.98 Å and 1 Li at 2.07 Å", "O11": "1 P at 1.52 Å, 1 Cr at 1.95 Å (P–O–Cr 148°) and 1 Li at 2.43 Å"}, "shortest_distances_of_other_pairs_Å": {"Li–P": 2.6, "Mn–Cr": 2.97, "Li–Ti": 3.02, "Li–Li": 3.38, "Li–Cr": 3.57}, "lowest_mixture_of_other_formulas": [{"formula": "Li2CrTi(PO4)3", "space_group": "P2_1/c", "share_of_atoms": 0.513, "formation_energy_eV_per_atom": -2.694, "structure_is_from": "the Materials Project"}, {"formula": "MnCrTi(PO4)3", "space_group": "R3c", "share_of_atoms": 0.486, "formation_energy_eV_per_atom": -2.629, "structure_is_from": "the Materials Project"}], "energy_above_that_mixture_meV_per_atom": 5}, "notes_on_the_results": {"notes": ["DFT reaches this structure both by itself and after a learned potential has taken the relaxation's first steps. No distortion of lower symmetry was looked for, except any that an order of spins or orbitals brings, so the crystal may be unstable against one.", "The crystal's relaxation began in space group P1 with 37 atoms in the primitive cell, and ended within 0.03 Å of the higher symmetry of space group P-1.", "Through its 5 O, Li shares edges with 1 Ti and 2 P, and corners with 2 Cr, 1 Ti and 1 P. Through its 6 O, Mn shares faces with 2 Cr, and corners with 6 P. Through its 6 O, Cr shares a face with 1 Mn, and corners with 2 Li and 6 P. Through its 6 O, Ti shares an edge with 1 Li, and corners with 1 Li and 6 P. Through its 4 O, P1 shares corners with 1 Li, 1 Mn, 2 Cr and 2 Ti. Through their 4 O, P2 and P3 each share an edge with 1 Li, and corners with 1 Mn, 2 Cr and 2 Ti.", "The formation energy is relative to bcc Li, Mn's fitted energy, Cr's fitted energy, Ti's fitted energy, black P (measured enthalpies usually start from red P or else from white P, which lies higher) and O₂'s fitted energy.", "Another structure of this formula, one from the Materials Project in space group P1, lies 2 meV per atom above the crystal, which counts as a tie, and has nearly the same volume.", "The magnetic order is undecided, since the lowest states are too close to rank with confidence.", "Occupations of the d shells' natural orbitals, out of 1 for each spin, with U = 1 eV on Cr and 1.7 eV on Mn and 1.4 eV on Ti: Mn, majority 1.00 × 2, 0.99 × 3 and minority 0.08, 0.07, 0.02 × 3; Cr, majority 0.98, 0.97 × 2, 0.27 × 2 and minority 0.22 × 2, 0.09 × 2, 0.07; Ti, 0.27 × 2, 0.17 × 2, 0.15 in both spins.", "The band gap is indirect, from a point near k = (−0.71, 0.35, 0.37) to the zone-boundary point k = (−0.5, 0.5, 0.5). Both edges of the gap belong to the majority spin. The least direct gap within one spin lies at a point near k = (−0.64, 0.39, 0.4). Here k is in the reciprocal axes of the conventional cell."]}, "run_times": {"relaxation_and_ground_state": ["The learned potential PET-OMat, first guess at the structure, which DFT may not use (37 atoms): 15 s on 4 vCPUs (AMD EPYC).", "r²SCAN+U single point, 6 runs (37 atoms, spin-polarised): from 47 s (3×3×3 k-mesh, light settings) to 1.9 min (3×3×3 k-mesh) on 4 vCPUs, summing to 8.0 min.", "r²SCAN+U single point, 18 runs (spin-polarised, light settings): from 25 s (37 atoms, 24 k-points) to 55 s (74 atoms, 12 k-points) on 16 vCPUs (Intel Xeon), summing to 12 min.", "r²SCAN+U relaxation, 2 runs (37 atoms, 3×3×3 k-mesh, spin-polarised): 7 s (7 steps) and 7 s (8 steps) on one H100 GPU.", "r²SCAN+U relaxation, 5 runs (spin-polarised): from 88 s (37 atoms, 90 k-points, 2 steps) to 3.1 min (74 atoms, 45 k-points, 2 steps) on 16 vCPUs (Intel Xeon), summing to 11 min.", "r²SCAN+U single point with band energies, 3 runs (37 atoms, 90 k-points, spin-polarised): from 34 s (bands at 67 k-points) to 3.2 min (bands at 122 k-points) on 16 vCPUs, summing to 4.4 min.", "Together these used 7.9 vCPU-hours and 14 s of an H100."]}}